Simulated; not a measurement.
{"formula": "TiPtGa2", "space_group": "Cmcm", "property": "electric field gradients and quadrupole couplings", "method": {"name": "r²SCAN", "program": "dft", "known_error": "These runs use the DFT code's usual PAW data, as the ground state did."}, "notes": ["The gradients are for atoms at rest. Vzz is the tensor's principal value of largest size. A coupling is the size of eQVzz/h, for the isotope's tabulated quadrupole moment Q (Stone, IAEA, INDC(NDS)-0833, 2021).", "Spin–orbit coupling is left out, which can move the gradients at and beside Pt. In our tests it moved some heavy elements' by next to nothing, and Bi's in Bi₂Se₃ by over half.", "We haven't compared a gradient at Pt with measurement, so the known error doesn't cover it.", "The gradients are those of the magnetic state, whose order, uneven filling of the orbitals or slight distortion can give a site a gradient or an asymmetry that the structure's symmetry forbids. Where it makes a site's atoms differ, the largest is given. An NQR line leaves out the hyperfine field of that order, which would split it."], "caution": "Some of these results are doubtful; see the notes after them.", "structure": {"cell": {"a": 4.121, "b": 9.682, "c": 6.356}, "sites": [["Ti", "4c", 0, 0.0816, 0.25], ["Pt", "4c", 0, 0.8005, 0.25], ["Ga", "8f", 0, 0.3744, 0.0413]], "relaxed_in": "r²SCAN", "starting_structure": "a calculated one from the Alexandria database"}, "values": {"sites": {"Ti": {"Vzz_1e21_V_per_m2": 1.46, "asymmetry": 0.09, "isotope": "49Ti", "quadrupole_coupling_size_MHz": 8.74, "highest_NQR_line_MHz": 1.87}, "Pt": {"Vzz_1e21_V_per_m2": 13.5, "asymmetry": 0.24, "Vzz_axis": "along c"}, "Ga": {"Vzz_1e21_V_per_m2": 2.6, "asymmetry": 0.73, "isotope": "69Ga", "quadrupole_coupling_size_MHz": 10.7, "highest_NQR_line_MHz": 5.83}}}, "ground_state": {"method": "r²SCAN", "program": "dft", "energy_above_hull_meV_per_atom": 68, "magnetic_order": "ferromagnetic", "kind_of_order_is_decided_in_this_method": false}, "notes_on_the_results": {"notes": ["By Löwdin's projections in the DFT code, Pt's d orbitals hold 8.96 electrons, and dxy + dx²−y² − (dxz + dyz)/2 − dz² is 0.00, with z along the axis of Vzz. These counts move charge from anions to cations, so they compare only between sites with like neighbours, and to about 0.03 electron. A positive imbalance makes Vzz more positive, but uneven p orbitals, which aren't counted, often outweigh it.", "The gradient at Pt is what is left of large parts that cancel.", "At Ti and Ga, a coarser mesh of k-points may change the gradient by up to a quarter, or by 0.04 × 10²¹ V/m² where it is small.", "The remaining notes are on the crystal's structure and ground state.", "The magnetic order is undecided, since the lowest states are too close to rank with confidence. DFT often gives a metal weak moments that the real one lacks, so this one's may not be real."]}, "run_times": {"this_property": ["r²SCAN single point with electric field gradients (8 atoms, 3,240 k-points, spin-polarised): 2.1 min on 16 vCPUs (Intel Xeon).", "r²SCAN single point with electric field gradients on a coarser k-mesh as a check (8 atoms, 1,536 k-points, spin-polarised): 62 s on 16 vCPUs (Intel Xeon).", "r²SCAN single point (8 atoms, 768 k-points, spin-polarised): 49 s on 16 vCPUs (Intel Xeon).", "Together these used 64 vCPU-minutes."]}}